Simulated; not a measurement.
{"subject": "A step of wet etching: the Si–Si bond of Si(SiH₃)₃–SiH₃, attacked in water by peracetic acid, as an oxidant, with 3 further water molecules", "context": "The cluster is a free molecule that stands for one site of silicon, with no lattice to hold it. The etchant is met in mixtures of HF, H₂O₂ and acetic acid. Clusters and etchants are crossed systematically, so this needn't be a workable etch, and one step's rate isn't a film's etch rate.", "cluster_smiles": "[SiH3][Si:1]([SiH3])([SiH3])[SiH3:2]", "etchant_smiles": "[OH:3][O:4]C(C)=O", "numbered_atoms": "1 is the centre, 2 leaves it, and 3 or an atom like it attacks, and parts from 4. Protons on N, O, S and halogens are free to move, so the names are of the starting forms.", "total_charge": 0, "method": {"search": "A learned potential (OrbMol-v2), with a correction for the solvent that we fitted to DFT, searched at random for the complexes, intermediates and saddles, with protons passing directly or by way of the other molecules. It kept only paths on which the named etchant breaks the named bond, though a water may bind the centre too, and which leave the cluster's other bonds whole. So an attack by another of the molecules, on another bond or on a capping group may be faster. Most of that search ran on a quicker network that we taught to copy the potential, which then refined the lowest. All structures are closed shells, so no path by way of radicals, or of the solid's own electrons and holes, was searched.", "structures_and_vibrations": "B3LYP-D4 in PySCF, in a C-PCM continuum of water with SMD's radii (but at least 2 Å for metals), then converged the lowest candidates, followed each saddle downhill to both its ends by relaxations in short steps, and gave the vibrations, by differences of its forces. Its basis is def2-SVP on H to F, and def2-TZVP on heavier atoms without the main groups' f functions, with diffuse functions on N, chalcogens and halogens. Every structure, vibration and energy here is from DFT or beyond. ", "energies": "Final energies are single points by PySCF, in the def2-TZVPD basis with density fitting, in SMD's continuum of water at 25 °C, with SMD18's radii for Br and I and at least 2 Å for each metal. Elements past Kr have def2's scalar-relativistic core potentials, and there is no other relativity, no spin–orbit coupling and no counterpoise correction. The second continuum is C-PCM, with 1.2 times the van der Waals radii (1.32 Å for H, and at least 2.4 Å for metals) and no surface tensions. The values in a vacuum are on the same structures. There most ions with two or more negative charges don't bind their last electrons, which only the basis holds in. CCSD(T) is a composite estimate of its basis limit in a vacuum, with ωB97M-V's solvation energy added: Hartree–Fock in quadruple zeta, MP2's correlation extrapolated from triple and quadruple zeta (both by PySCF), and Psi4's DLPNO-CCSD(T) less its local MP2 in triple zeta, with its normal cut-offs, but for a tight one on pairs and looser ones on triples. The bases are jun-cc-pV(n+d)Z for H, B to F and Al to Cl, cc-pwCVnZ for the d block, and aug-cc-pwCVnZ less its highest diffuse shell for the heavier p block, with core potentials from Cu on. The d block's outer cores and the heavier p block's d shells are correlated, and other cores are frozen. On 14 small reactions of ours, the local approximation was 0.014 eV (0.6% of their mean size) from canonical CCSD(T) on average, and at most 0.04 eV (3%), and bound every complex a little too weakly.", "charges_and_bond_orders": "Charges, Wiberg's bond orders (both in intrinsic atomic orbitals) and frontier levels are ωB97M-V's in SMD. Atoms are numbered by their lines in that point's own structure, and angles are in degrees.", "free_energies": "A free energy adds to each method's energy the zero-point and thermal terms of a rigid rotor and harmonic oscillator, with Grimme's free-rotor entropy for soft modes, at 1 mol/L. Each state is the lowest arrangement that was found for it, with no symmetry number or entropy of conformers, so values are for one bond. Changes of conformer and of hydrogen bonds, the moves of protons away from an intermediate's centre or within the reactants' and products' complexes, and a metal's uptake of water are all taken to be fast.", "barriers_and_rates": "The barrier is the largest rise in free energy along the path, from the separate reactants, their complex, or any intermediate that is reached before that rise's top. B3LYP-D4, with estimated thermal terms, judges which minima off the path are so reached. But where such a minimum seemed deep enough to raise the barrier, and its way in lay within about 30 kJ/mol of that top, ωB97M-V at 25 °C settles it for all methods. Every method's barrier is along the path that is lowest by ωB97M-V, which needn't be its own lowest. Rates are Eyring's, with no tunnelling or recrossing. The continuum is that of pure water at 25 °C at every temperature, which is a rough stand-in for a hot or concentrated bath, and its own entropy is counted in the energy. Bringing molecules together costs a gas's entropy here, so a barrier from the separate reactants probably grows too fast with temperature, by roughly 15 kJ/mol in 100 K, and these rates give no reliable activation energy."}, "known_errors": "These calculations missed their check against measurements, in every method. On 31 measured rates of molecules in water, ωB97M-V's barriers are 13 kJ/mol (17%) off on average, which is over a hundredfold in rate. It orders 49 of 53 clearly different pairs of molecules' rates rightly, but its differences are about as far off as the measured ones are large. Against 19 etch rates of Si, Ge and their compounds, each taken as one site's barrier, it's 27 kJ/mol (30%) off, and orders only 16 of 21 clear pairs rightly, so it doesn't predict selectivities. Its 22 activation energies are 30 kJ/mol (51%) too low on average. No molecule tested an oxidation, fluoride's attack on Si, or any bond of Si or Ge but Si–O, and nothing tested HfO₂, ZrO₂, a low-k film or any III–V compound but AlN. For Si–Si and Si–H bonds, ωB97M-V's barriers are 4 kJ/mol (5%) off on average against five etch rates of silicon, in baths with no oxidant. In our oxidations by peroxides, ωB97M-V is on average 14 kJ/mol (about 12% of the barrier) above CCSD(T) at 100 highest saddles whose O–O is over 1.7 Å, by up to 49, but on average level with it at 292 shorter ones. So a barrier with a long O–O is probably too high, and its choice between two mechanisms with unlike O–O lengths is unreliable. The products' complex is the lowest oxidised form that was found, which may lie further steps beyond the last saddle. In our own tests, three new searches in place of the one, with an earlier and less thorough way of following them up, moved 102 barriers by 4 kJ/mol (6%) on average, 13 of them by over 10, and by at most 26. Converging and vibrating the structures again in a triple-zeta basis on every atom moved 21 smaller cases' barriers by 1.2 kJ/mol (1.4%) on average, and by at most 4. The forces leave out the grid's response. Adding it, on a finer grid, moved 34 structures' free energies by 0.3 kJ/mol on average (0.4% of a typical barrier), and by at most 3.", "separate_reactants": {"about": "The zero of every level is the cluster alone at 1 mol/L, and the etchant together with its waters at 1 mol/L, each in the continuum.", "cluster": {"centre": "Si2", "centre's_charge": -0.2, "centre's_neighbours": [{"atoms": "Si2–Si5", "group": "SiH₃, which leaves", "length_ang": 2.345, "bond_order": 0.99, "charge": 0.43}, {"atoms": "Si2–Si1", "group": "SiH₃", "length_ang": 2.344, "bond_order": 0.99, "charge": 0.43, "angle_from_the_leaving_atom": 109}, {"atoms": "Si2–Si3", "group": "SiH₃", "length_ang": 2.345, "bond_order": 0.99, "charge": 0.43, "angle_from_the_leaving_atom": 109}, {"atoms": "Si2–Si4", "group": "SiH₃", "length_ang": 2.344, "bond_order": 0.99, "charge": 0.43, "angle_from_the_leaving_atom": 109}], "highest_filled_eV": -9.749, "lowest_empty_eV": 0.969}, "etchant_with_its_waters": {"molecules": "C₂H₄O₃ + 3 H₂O", "highest_filled_eV": -11.032}}, "mechanism": "oxidation in one step", "lowest_path_found": [{"point": "the reactants' complex", "molecules": "Si₅H₁₂ + C₂H₄O₃ + 3 H₂O", "free_energy_at_25_C_kJ_per_mol": {"ωB97M-V": 23.0, "PBE0-D3(BJ)": 21.8, "r²SCAN-D4": 24.6, "LC-ωPBE-D3(BJ)": 21.6, "ωB97M-V in C-PCM": 33.6}, "energy_without_thermal_terms_by_ωB97M-V_kJ_per_mol": -26.9, "centre": "Si2", "centre's_charge": -0.2, "centre's_neighbours": [{"atoms": "Si2–Si5", "group": "SiH₃, which leaves", "length_ang": 2.344, "bond_order": 0.99, "charge": 0.42}, {"atoms": "Si2–Si1", "group": "SiH₃", "length_ang": 2.345, "bond_order": 0.99, "charge": 0.43, "angle_from_the_leaving_atom": 109}, {"atoms": "Si2–Si3", "group": "SiH₃", "length_ang": 2.346, "bond_order": 0.99, "charge": 0.42, "angle_from_the_leaving_atom": 110}, {"atoms": "Si2–Si4", "group": "SiH₃", "length_ang": 2.345, "bond_order": 0.99, "charge": 0.42, "angle_from_the_leaving_atom": 110}]}, {"point": "saddle 1", "what": "Between the two ends of its descents, Si2–O6 forms, Si5–O6 forms, Si2–Si5 breaks, O6–O7 breaks, H30 moves from O12 to O11, H33 moves from O6 to O12 and H34 moves from O11 to O10.", "unstable_mode_per_cm": "485i", "that_mode_mostly_changes": ["O6–O7", "Si2–O6", "Si5–O6"], "free_energy_at_25_C_kJ_per_mol": {"ωB97M-V": 108.0, "PBE0-D3(BJ)": 96.6, "r²SCAN-D4": 69.3, "LC-ωPBE-D3(BJ)": 126.6, "ωB97M-V in C-PCM": 127.4}, "energy_without_thermal_terms_by_ωB97M-V_kJ_per_mol": 51.6, "centre": "Si2", "centre's_charge": -0.2, "centre's_neighbours": [{"atoms": "Si2–Si5", "group": "SiH₃(O), which leaves", "length_ang": 2.442, "bond_order": 0.74, "charge": 0.64}, {"atoms": "Si2–Si1", "group": "SiH₃", "length_ang": 2.346, "bond_order": 0.99, "charge": 0.41, "angle_from_the_leaving_atom": 100}, {"atoms": "Si2–Si3", "group": "SiH₃", "length_ang": 2.347, "bond_order": 0.98, "charge": 0.4, "angle_from_the_leaving_atom": 105}, {"atoms": "Si2–Si4", "group": "SiH₃", "length_ang": 2.343, "bond_order": 0.98, "charge": 0.4, "angle_from_the_leaving_atom": 130}, {"atoms": "Si2–O6", "group": "O(O)(Si)", "length_ang": 2.625, "bond_order": 0.14, "charge": -0.53, "hydrogen_bonds_accepted": 1, "angle_from_the_leaving_atom": 43}], "other_changing_bonds": [{"atoms": "Si5–O6", "length_ang": 1.853, "bond_order": 0.41}, {"atoms": "O6–O7", "length_ang": 1.615, "bond_order": 0.77}, {"atoms": "O11–H30", "length_ang": 1.539, "bond_order": 0.19}, {"atoms": "O12–H30", "length_ang": 1.029, "bond_order": 0.64}, {"atoms": "O12–H33", "length_ang": 1.022, "bond_order": 0.67}], "other_imaginary_modes_counted_as_real_per_cm": ["38i"]}, {"point": "the products' complex", "molecules": "Si₅H₁₂O + C₂H₄O₂ + 3 H₂O", "free_energy_at_25_C_kJ_per_mol": {"ωB97M-V": -445.6, "PBE0-D3(BJ)": -421.2, "r²SCAN-D4": -425.6, "LC-ωPBE-D3(BJ)": -438.7, "ωB97M-V in C-PCM": -437.2}, "energy_without_thermal_terms_by_ωB97M-V_kJ_per_mol": -506.4, "centre": "Si2", "centre's_charge": 0.46, "centre's_neighbours": [{"atoms": "Si2–Si5", "group": "SiH₃(O), which leaves", "length_ang": 3.102, "bond_order": 0, "charge": 1.0}, {"atoms": "Si2–Si1", "group": "SiH₃", "length_ang": 2.351, "bond_order": 0.97, "charge": 0.39}, {"atoms": "Si2–Si3", "group": "SiH₃", "length_ang": 2.354, "bond_order": 0.96, "charge": 0.38}, {"atoms": "Si2–Si4", "group": "SiH₃", "length_ang": 2.355, "bond_order": 0.96, "charge": 0.37}, {"atoms": "Si2–O6", "group": "O(Si)", "length_ang": 1.684, "bond_order": 0.69, "charge": -0.98, "hydrogen_bonds_accepted": 1}]}], "barrier": {"at_25_C_kJ_per_mol": {"ωB97M-V": 108.0, "PBE0-D3(BJ)": 96.6, "r²SCAN-D4": 69.3, "LC-ωPBE-D3(BJ)": 126.6, "ωB97M-V in C-PCM": 127.4}, "range_over_the_methods_kJ_per_mol": 58.1, "that_range_as_percent_of_ωB97M-V's_barrier": 54, "by_ωB97M-V_it_runs": "from the separate reactants to saddle 1", "its_parts_by_ωB97M-V_kJ_per_mol": {"energy_in_a_vacuum": 93.2, "the_continuum": -41.6, "zero_point_energy": 1.9, "thermal_enthalpy": 0.0, "minus_T_times_entropy": 54.5}, "the_same_rise_by_the_structures'_B3LYP-D4_kJ_per_mol": 104.6}, "rates": [{"celsius": 25, "barrier_by_ωB97M-V_kJ_per_mol": 108.0, "log10_of_the_rate_per_second_with_1_mol_per_L_of_etchant": {"ωB97M-V": -6.1, "PBE0-D3(BJ)": -4.1, "r²SCAN-D4": 0.7, "LC-ωPBE-D3(BJ)": -9.4, "ωB97M-V in C-PCM": -9.5}, "log10_of_the_dilute_rate_constant_from_the_separate_reactants_by_ωB97M-V_L_per_mol_s": -6.1}, {"celsius": 80, "barrier_by_ωB97M-V_kJ_per_mol": 118.3, "log10_of_the_rate_per_second_with_1_mol_per_L_of_etchant": {"ωB97M-V": -4.6, "PBE0-D3(BJ)": -2.9, "r²SCAN-D4": 1.1, "LC-ωPBE-D3(BJ)": -7.4, "ωB97M-V in C-PCM": -7.5}}], "net_reaction": {"about": "That bond's reaction with the neutral reagent, between separate molecules in the continuum with no explicit water, each at 1 mol/L but for water, which is pure. The path's own products may differ from these, as by taking up water. Against eight measured equilibria, ωB97M-V's net reactions are 28 kJ/mol (109%) too favourable for the four in which HF replaces a borate's OH, and 6 (47%) off on average for the rest.", "smiles": "CC(=O)OO + [SiH3][Si]([SiH3])([SiH3])[SiH3] >> CC(=O)O + [SiH3]O[Si]([SiH3])([SiH3])[SiH3]", "free_energy_at_25_C_kJ_per_mol": {"ωB97M-V": -468.3, "PBE0-D3(BJ)": -439.6, "r²SCAN-D4": -445.5, "LC-ωPBE-D3(BJ)": -458.2, "CCSD(T)": -472.4, "ωB97M-V in C-PCM": -468.4}, "energy_without_thermal_terms_by_ωB97M-V_kJ_per_mol": -472.7}, "other_saddles_or_held_points": {"about": "These are the structures' own B3LYP-D4 energies, with no thermal terms, above the reactants' complex. None is on the paths above.", "list": [{"between": ["the reactants' complex", "an adduct"], "is_a_saddle": true, "energy_kJ_per_mol": 89.6, "changing_bonds_ang": ["Si–O 2.27"]}, {"between": ["the products' complex", "an adduct"], "is_a_saddle": true, "energy_kJ_per_mol": 96.9, "changing_bonds_ang": ["Si–Si 2.41", "Si–O 1.84", "Si–O 2.59", "O–O 1.59", "O–H 1.56"]}]}, "starts_in_the_search": 6780, "series": ["Si–SiH₃, with H or SiH₃ on the centre, in which what changes is the number of SiH₃ groups on the centre", "Si–SiH₃, with OH or SiH₃ on the centre, in which what changes is the number of SiH₃ groups on the centre", "Si–SiH₃, with F or SiH₃ on the centre, in which what changes is the number of SiH₃ groups on the centre", "Si–SiH₃, with SiH₃ or OSiH₃ on the centre, in which what changes is the number of OSiH₃ groups on the centre", "Si(SiH₃)₃–SiH₃ with each etchant"], "structures_ang": {"the separate cluster": ["Si -1.645 -0.179 1.660", "Si 0.002 0.001 0.002", "Si -0.176 2.089 -1.051", "Si 2.125 -0.210 0.975", "Si -0.302 -1.699 -1.583", "H -1.563 -1.501 2.335", "H -2.999 -0.040 1.061", "H -1.471 0.885 2.684", "H 0.858 2.225 -2.111", "H 0.011 3.185 -0.065", "H -1.516 2.241 -1.677", "H 2.344 0.861 1.983", "H 2.256 -1.527 1.652", "H 3.184 -0.105 -0.063", "H -1.643 -1.584 -2.216", "H 0.732 -1.605 -2.648", "H -0.197 -3.035 -0.939"], "the reactants' complex": ["Si 3.950 1.555 1.542", "Si 2.107 0.243 0.926", "Si 1.937 -1.573 2.402", "Si 2.414 -0.547 -1.260", "Si 0.166 1.553 1.024", "O -2.609 -1.393 -2.031", "O -1.587 -0.587 -2.623", "C -1.799 0.737 -2.469", "C -0.714 1.524 -3.137", "O -2.742 1.202 -1.861", "O -4.007 0.246 0.484", "O -1.306 -2.584 -0.122", "O -2.286 -1.247 2.014", "H 3.783 2.075 2.926", "H 4.094 2.713 0.620", "H 5.202 0.754 1.490", "H 0.879 -2.518 1.960", "H 3.228 -2.308 2.461", "H 1.605 -1.096 3.771", "H 1.293 -1.447 -1.639", "H 3.685 -1.313 -1.360", "H 2.465 0.581 -2.226", "H 0.381 2.831 0.295", "H -0.973 0.841 0.399", "H -0.180 1.867 2.435", "H -3.572 0.491 -0.360", "H -1.178 2.285 -3.781", "H -0.040 0.886 -3.721", "H -0.141 2.043 -2.353", "H -1.593 -2.123 0.711", "H -4.260 1.092 0.886", "H -2.086 -1.861 -1.293", "H -0.354 -2.418 -0.198", "H -2.929 -0.680 1.518", "H -2.833 -1.823 2.570"], "saddle 1": ["Si -1.957 -2.124 2.530", "Si -1.230 -1.401 0.420", "Si -2.093 -2.955 -1.113", "Si -2.311 0.651 0.092", "Si 1.153 -1.909 0.579", "O 1.025 -0.062 0.532", "O 2.422 0.683 0.850", "C 2.256 1.918 1.278", "C 3.567 2.569 1.646", "O 1.174 2.491 1.364", "O 0.325 3.323 -1.184", "O 1.026 0.955 -1.854", "O -0.585 -0.144 -3.534", "H -1.330 -3.424 2.892", "H -1.595 -1.133 3.581", "H -3.435 -2.305 2.573", "H -1.994 -4.343 -0.587", "H -1.354 -2.909 -2.405", "H -3.528 -2.682 -1.408", "H -2.050 1.217 -1.258", "H -3.785 0.470 0.219", "H -1.889 1.654 1.104", "H 1.822 -1.920 1.912", "H 0.725 -3.388 0.553", "H 2.108 -1.977 -0.567", "H -0.501 -1.112 -3.549", "H 4.421 1.891 1.533", "H 3.702 3.453 1.004", "H 3.495 2.914 2.689", "H 0.709 1.917 -1.676", "H -0.629 3.475 -1.276", "H 0.375 0.501 -2.498", "H 0.986 0.483 -0.948", "H 0.478 3.203 -0.223", "H -1.507 0.021 -3.274"], "the products' complex": ["Si 1.405 -0.307 2.337", "Si -0.648 -1.030 1.449", "Si -2.334 -0.611 3.036", "Si -0.590 -3.339 0.994", "Si -1.862 -0.436 -1.343", "O -1.022 -0.151 0.063", "O 2.179 0.889 -0.769", "C 1.883 0.068 -1.752", "C 2.469 -1.306 -1.604", "O 1.164 0.381 -2.703", "O -1.127 2.635 0.740", "O 0.122 2.836 -3.357", "O 1.068 3.225 -0.796", "H 1.503 1.174 2.301", "H 2.576 -0.906 1.653", "H 1.422 -0.746 3.760", "H -3.672 -0.956 2.485", "H -2.090 -1.432 4.251", "H -2.343 0.825 3.425", "H 0.512 -3.691 0.062", "H -0.380 -4.053 2.282", "H -1.877 -3.788 0.398", "H -1.227 -1.552 -2.080", "H -1.847 0.811 -2.133", "H -3.259 -0.808 -1.008", "H -1.115 1.678 0.537", "H 2.552 -1.793 -2.584", "H 1.784 -1.900 -0.977", "H 3.443 -1.271 -1.098", "H -0.989 2.686 1.699", "H 0.292 3.106 -0.196", "H 0.457 1.929 -3.161", "H -0.844 2.745 -3.369", "H 1.721 1.805 -0.840", "H 0.676 3.282 -1.699"]}, "run_times": ["search by a learned potential (OrbMol-v2) plus a model of solvation (35 atoms): 1,233 s on 32 vCPUs (AMD EPYC).", "convergence of saddles, with the descents to their ends, by B3LYP-D4 in C-PCM water, in PySCF, 5 runs (35 atoms): 718 to 3,435 s each on 16 vCPUs (AMD EPYC, Intel Xeon).", "relaxation of the lowest candidates by B3LYP-D4 in C-PCM water, in PySCF, 2 runs (35 atoms): 926 to 1,064 s each on 16 vCPUs (AMD EPYC, Intel Xeon).", "vibrations by B3LYP-D4 in C-PCM water, in PySCF, 3 runs (35 atoms): 1,071 to 1,431 s each on 32 vCPUs (AMD EPYC).", "search by a learned potential (OrbMol-v2) plus a model of solvation, 3 runs (17 to 18 atoms): 20 to 634 s each on 16 vCPUs (AMD EPYC).", "relaxation of the lowest candidates by B3LYP-D4 in C-PCM water, in PySCF, 2 runs (17 to 18 atoms): 21 to 213 s each on 8 vCPUs (AMD EPYC).", "vibrations by B3LYP-D4 in C-PCM water, in PySCF, 3 runs (17 to 18 atoms): 214 to 277 s each on 16 vCPUs (AMD EPYC).", "relaxation of the lowest candidates by B3LYP-D4 in C-PCM water, in PySCF, 3 runs (8 to 18 atoms): 30 to 246 s each on 4 vCPUs (AMD EPYC).", "search by a learned potential (OrbMol-v2) plus a model of solvation, 2 runs (8 to 9 atoms): 22 to 279 s each on 4 vCPUs (AMD EPYC).", "vibrations by B3LYP-D4 in C-PCM water, in PySCF, 2 runs (8 to 9 atoms): 50 to 58 s each on 4 vCPUs (AMD EPYC).", "def2-TZVPD single points in PySCF, in four functionals in SMD water, and in ωB97M-V also in C-PCM and a vacuum, 3 runs (35 atoms): 940 to 1,221 s each on 8 vCPUs (AMD EPYC).", "def2-TZVPD single points in PySCF, in four functionals in SMD water, and in ωB97M-V also in C-PCM and a vacuum, 5 runs (8 to 18 atoms): 44 to 325 s each on 4 vCPUs (AMD EPYC)."]}